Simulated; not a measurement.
{"formula": "LaZn3P3", "space_group": "P6_3/m", "property": "refractive index and optical absorption", "method": {"name": "r²SCAN by independent particles, moved to HSE06's gap, without excitons, local fields, phonons or spin–orbit coupling", "program": "dft", "known_error": "In our tests on 54 crystals with direct gaps over 1.2 eV, it missed the refractive index measured below the gap by 3% on average, while Abbe numbers were about a quarter too high, and absorption near the edge was often only half the measured."}, "notes": ["r²SCAN misplaces the f levels of La, so the transitions from or to them are unreliable.", "The onsets share the error of HSE06's gap. In our tests on 150 semiconductors to which it gave 1 to 4 eV, HSE06 missed the measured gap by 0.3 eV on average, and was up to about 1 eV too narrow in ionic ones."], "caution": "Some of these results are doubtful; see the notes after them.", "structure": {"cell": {"a": 9.569, "c": 3.969}, "sites": [["La", "2c", "1/3", "2/3", 0.25], ["Zn", "6h", 0.3543, 0.0368, 0.25], ["P", "6h", 0.4152, 0.305, 0.25]], "relaxed_in": "r²SCAN", "starting_structure": "a calculated one from the Alexandria database"}, "values": {"refractive_index_at_long_wavelengths": 3.23, "electronic_permittivity": 10.4, "refractive_index_at_589_nm": 3.65, "refractive_index_at_589_nm_by_polarisation": {"across c": 3.49, "along c": 3.96}, "birefringence_at_long_wavelengths": 0.144, "birefringence_at_589_nm": 0.473, "abbe_number": null, "onset_of_direct_absorption_at_1_per_μm_eV": 1.56, "onset_above_band_gap_eV": 0.48, "onset_of_direct_absorption_at_10_per_μm_eV": 1.95, "direct_absorption_at_589_nm_per_μm": 11, "efficiency_of_an_ideal_solar_cell_0.5_μm_thick_by_direct_absorption_percent": 19.5}, "ground_state": {"method": "r²SCAN", "program": "dft", "energy_above_hull_meV_per_atom": 33, "magnetic_order": "none"}, "notes_on_the_results": {"notes": ["Every transition is moved up by 0.29 eV, which makes the least direct gap 1.48 eV, as in HSE06. The band gap in HSE06 is 1.08 eV, and without phonons nothing is absorbed between the two.", "The transition across r²SCAN's least direct gap, at Γ, is forbidden or nearly so: its Kane energy 2|p|²/m is under 0.01 eV. The first transition at that point whose mean Kane energy is 1 eV or more lies 1.37 eV higher.", "The polarisations' onsets lie close together: their spread, from where one reaches 1 per μm to where all do, is 0.04 eV.", "Up to 8 eV, the mean ε₂, smoothed by 0.1 eV, has a peak of 19 at 3.8 eV.", "Light of 589 nm lies above the direct gap, so the index there is the real part of a complex one, which we haven't tested and which can change fast with the wavelength. The mean index rises by 0.0304 from 656 to 486 nm, for an Abbe number of 87.1, which doesn't count, since the crystal absorbs at or near those wavelengths.", "Sunlight (AM1.5G) offers 44.7 mA/cm² above the band gap of 1.08 eV, of which a film 500 nm thick on a mirror, with no reflection at its front, absorbs 27.4 by direct transitions. With only the radiative loss of a perfect absorber with that gap, a film's efficiency would be 19.5%. With so indirect a gap a real film also absorbs with a phonon's help, as silicon does, and could be far more efficient.", "The remaining notes are on the crystal's structure and ground state.", "The crystal lies 33 meV per atom above another structure of this formula, one built by analogy with a form of LaZn₃As₃, in space group Pnma.", "At its size, the gap in r²SCAN is typically 20 to 40% too narrow, by our tests, and can be under half the real one."]}, "run_times": {"this_property": ["HSE06 single point with band energies (14 atoms, 63 k-points, bands at 1 k-point): 24 s on 16 vCPUs (AMD EPYC).", "r²SCAN single point with independent-particle optics (14 atoms, 144 k-points, 145 bands, k·p interpolation between the k-points): 90 s on 4 vCPUs (AMD EPYC).", "r²SCAN single point with independent-particle optics (14 atoms, 144 k-points, 1 k-point for the optics, 45 empty bands): 24 s on 4 vCPUs (AMD EPYC).", "Together these used 14 vCPU-minutes."]}}